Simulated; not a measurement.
{"formula": "MnPd9Te2", "space_group": "P4/mmm", "property": "plasma frequency and Fermi velocity", "method": {"name": "r²SCAN", "program": "The DFT code and BoltzTraP2 26.3.1", "known_error": "In our tests on 28 metals, its plasma frequencies missed the measured ones by 13% in the median and were mostly too high, most of all in the magnets Fe and FeSn, at 1.7 and 2.6 times the measured."}, "notes": ["BoltzTraP2 interpolated the bands from 693 irreducible k-points. The sums over the Fermi surface are at 300 K, without spin–orbit coupling. The plasma frequency is Drude's, unscreened. All electrons are taken to have one mean free path λ, which isn't calculated. Correlations that make electrons heavier are left out.", "These are the figures of the magnetic order that is given, and can change much with that order.", "The remaining notes are on the crystal's structure and ground state.", "r²SCAN can give a metal moments that are too large, or that the real one lacks, and can choose the wrong order."], "structure": {"cell": {"a": 4.022, "c": 11.939}, "sites": [["Mn", "1a", 0, 0, 0], ["Pd", "1c", 0.5, 0.5, 0], ["Pd", "2e", 0, 0.5, 0.5], ["Pd", "2h", 0.5, 0.5, 0.334], ["Pd", "4i", 0, 0.5, 0.1591], ["Te", "2g", 0, 0, 0.3222]], "relaxed_in": "r²SCAN", "starting_structure": "a calculated one from the Alexandria database"}, "values": {"plasma_frequency_eV": 2.81, "rms_fermi_velocity_1e5_m_per_s": 2.69, "resistivity_times_mean_free_path_1e-16_ohm_m2": 18.6, "lowest_plasma_frequency_eV": 1.83, "highest_plasma_frequency_eV": 3.19, "resistivity_times_mean_free_path_along_best_axis_1e-16_ohm_m2": 14.6, "resistivity_times_mean_free_path_along_worst_axis_1e-16_ohm_m2": 40.7, "spin_polarisation_of_current_percent": -3}, "ground_state": {"method": "r²SCAN", "program": "dft", "energy_above_hull_meV_per_atom": 79, "magnetic_order": "ferromagnetic"}, "notes_on_the_results": {"notes": ["The plasma frequency is 3.19 eV in the ab plane and 1.83 along c, with a root mean square of 2.81.", "The resistivity times λ is 14.6 × 10⁻¹⁶ Ω m² in the ab plane and 40.7 along c, with a harmonic mean of 18.6.", "The mean plasma frequency is 1.96 eV for the majority spin and 2.01 eV for the minority spin, which add in squares. In these sums the two spins have 0.30 and 0.37 states per eV and atom, with root-mean-square velocities of 2.81 and 2.59 × 10⁵ m/s. With one relaxation time, the current's spin polarisation is 3%, in favour of the minority spin."]}, "run_times": {"this_property": ["r²SCAN single point with band energies, 8 runs (12 atoms, 864 k-points, spin-polarised): from 57 s (bands at 50 k-points) to 2.9 min (bands at 320 k-points) on 16 vCPUs (Intel Xeon), summing to 14 min.", "BoltzTraP2, band interpolation and Boltzmann transport, 4 runs (12 atoms): from 7 s (17 bands, 50 irreducible k-points) to 14 s (18 bands, 693 irreducible k-points) on 4 vCPUs (AMD EPYC), summing to 41 s.", "Together these used 3.7 vCPU-hours."]}}